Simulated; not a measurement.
{"formula": "Cs2AgRhBr6", "space_group": "Fm-3m", "property": "relaxed structure and formation energy", "method": {"name": "r²SCAN+rVV10", "program": "dft"}, "notes": ["A learned potential took the relaxation's first steps, and DFT finished it. No distortion of lower symmetry was looked for, except any that an order of spins or orbitals brings, so the crystal may be unstable against one.", "The hull is built from a list of measured and predicted phases of these elements, in the same method. Most of those were relaxed by a learned potential and then loosely by DFT, which in a few left the potential's cell as it was.", "In our tests the cohesive energies of 22 transition metals missed by 0.4 eV per atom on average, and a compound carries its elements' errors in proportion.", "The formation energy is relative to bcc Cs, fcc Ag, fcc Rh and solid Br₂.", "Our list of phases has no other structure of this formula, so none was compared.", "r²SCAN+rVV10 puts Cu's and Ag's filled d levels too high, so such a compound's gap is typically 1 to 2 eV too narrow, and can close."], "caution": "Some of these results are doubtful; see the notes after them.", "structure": {"cell": {"a": 10.606}, "sites": [["Cs", "8c", 0.25, 0.25, 0.25], ["Ag", "4a", 0, 0, 0], ["Rh", "4b", 0.5, 0.5, 0.5], ["Br", "24e", 0.2626, 0, 0]], "relaxed_in": "r²SCAN+rVV10", "before_relaxation": {"source": "a calculated one from the Alexandria database", "space_group": "Fm-3m", "cell": {"a": 10.822}, "sites": [["Cs", "8c", 0.25, 0.25, 0.25], ["Ag", "4a", 0, 0, 0], ["Rh", "4b", 0.5, 0.5, 0.5], ["Br", "24e", 0.2642, 0, 0]]}}, "values": {"formation_energy_eV_per_atom": -1.161, "energy_above_hull_meV_per_atom": 10, "cohesive_energy_eV_per_atom": 3.1, "band_gap_eV": 0.61, "gap_is_direct": true, "least_direct_gap_eV": 0.61, "density_g_per_cm3": 5.32, "volume_Å3_per_atom": 29.82, "magnetic_order": "none", "dimensions_of_bonding": 3, "is_polar": false, "nearest_neighbours_Å": {"Rh–Br": 2.52, "Ag–Br": 2.78, "Cs–Br": 3.75}, "neighbours": {"Cs": "12 Br at 3.75 Å [CsBr₁₂ cuboctahedron]", "Ag": "6 Br at 2.78 Å [AgBr₆ octahedron]", "Rh": "6 Br at 2.52 Å [RhBr₆ octahedron]", "Br": "1 Rh at 2.52 Å, 1 Ag at 2.78 Å (Rh–Br–Ag 180°) and 4 Cs at 3.75 Å"}, "lowest_mixture_of_other_formulas": [{"formula": "Cs3Rh2Br9", "space_group": "P6_3/mmc", "share_of_atoms": 0.7, "formation_energy_eV_per_atom": -1.253, "structure_is_from": "Alexandria"}, {"formula": "CsAgBr2", "space_group": "Cmcm", "share_of_atoms": 0.2, "formation_energy_eV_per_atom": -1.254, "structure_is_from": "the Materials Project"}, {"formula": "AgBr", "space_group": "Fm-3m", "share_of_atoms": 0.1, "formation_energy_eV_per_atom": -0.436, "structure_is_from": "the Materials Project"}], "energy_above_that_mixture_meV_per_atom": 10}, "notes_on_the_results": {"notes": ["With a gap as narrow as this crystal's, r²SCAN+rVV10 can put the wrong valley lowest, as it does in Ge.", "Through its 6 Br, Ag shares corners with 6 Rh. Through its 6 Br, Rh shares corners with 6 Ag. That count leaves out Cs.", "No moments survive from a start with parallel spins.", "The band gap is direct, at X."], "on_the_method": {"known_error": "On compounds with a large volume per atom in our tests, it missed measured formation enthalpies by 0.06 eV per atom and volumes by 1.7% on average. Its competing phases and elements may have used any of our builds. Put on one zero, their energies agreed within 0.13 meV per atom in nine of ten, but about one magnetic run in fifty ended in another state."}}, "run_times": {"relaxation_and_ground_state": ["The learned potential PET-MAD, first guess at the structure, which DFT may not use (10 atoms): 9 s on 4 vCPUs (Intel Xeon).", "r²SCAN+rVV10 single point, 2 runs (10 atoms): 11 s (3×3×3 k-mesh, spin-polarised) and 11 s (5×5×5 k-mesh) on 4 vCPUs (Intel Xeon).", "r²SCAN+rVV10 relaxation (10 atoms, 3×3×3 k-mesh, 5 steps): 8 s on 4 vCPUs (Intel Xeon).", "r²SCAN+rVV10 single point with band energies, 2 runs (10 atoms, 5×5×5 k-mesh): 11 s (bands at 33 k-points) and 13 s (bands at 11 k-points) on 4 vCPUs (Intel Xeon).", "Together these used 4.2 vCPU-minutes."]}}